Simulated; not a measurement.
{"formula": "CaYZn4", "space_group": "Immm", "property": "orbital make-up of the electronic states", "method": {"name": "r²SCAN, with Löwdin's projections of the states", "program": "our DFT code", "known_error": "In our tests on 61 crystals, our DFT code and VASP agreed within 0.05 eV on a centre and 1 point on a share nine times in ten, but another choice of orbitals often changes a share by 10 to 60% of itself, and typically moves a centre by 0.1 eV, or by 0.3 for an early metal's d and 0.7 for a metal's p."}, "notes": ["Our DFT code projects the states on free atoms' orbitals, made orthogonal by Löwdin's method, and our own script averages over energy, so counts and shares are approximate.", "A shell's centre is the mean energy of the middle 80% of its filled states, over all its element's atoms, and its marks are the means around their 10% and 90% points. Its count includes its share of the bonds, so a formally empty shell has one too.", "In our tests against measurement (in arXiv:1505.05245 and arXiv:2007.11150), r²SCAN put the d states of Zn and Cd 1.6 to 3.2 eV too high.", "Energies are from the Fermi level, and states are counted down to −17 eV. A shell may have gaps between its marks, so its centre is a mean and needn't be a level. Weight in a distant band can pull a mark far out, and the centre too.", "Densities of states are of both spins, and are converged to about 5%, except beside narrow peaks and in dips. Those at the Fermi level are averaged over about 0.1 eV, so beside a steep edge they take in its tail.", "The empty d shell of Ca is projected on for the shares, and not for the counts.", "The d shells of Ca and Y are wide enough to take in part of the neighbours' states, so their weight in the filled states and at the Fermi level can be too high."], "caution": "Some of these results are doubtful; see the notes after them.", "values": {"filled_shells": {"Y 4d": {"electrons_per_atom": 2.8, "centre_eV": -1.77, "lower_mark_eV": -5.4, "upper_mark_eV": -0.2}, "Zn 3d": {"electrons_per_atom": 10.0, "centre_eV": -7.24, "lower_mark_eV": -7.6, "upper_mark_eV": -6.8}}, "states_at_the_fermi_level_per_eV_per_atom": 0.48, "mean_states_per_eV_per_atom_in_ranges_from_the_fermi_level": {"−1.5 to 0 eV": 0.54, "−0.3 to 0 eV": 0.64, "0 to 0.3 eV": 0.45, "0 to 1.5 eV": 0.49}, "shares_at_the_fermi_level_percent": {"Y 4d": 35, "Ca 3d": 18, "Zn 3d": 1, "the rest": 46}, "states_at_the_fermi_level_per_eV_per_atom_of_its_element": {"Ca 3d": 0.51, "Y 4d": 1.02, "Zn 3d": 0.007}}, "structure": {"cell": {"a": 4.431, "b": 7.263, "c": 7.659}, "sites": [["Ca", "2a", 0, 0, 0], ["Y", "2d", 0.5, 0, 0.5], ["Zn", "8l", 0, 0.2379, 0.3326]], "relaxed_in": "r²SCAN", "starting_structure": "a calculated one from the Alexandria database"}, "ground_state": {"method": "r²SCAN", "program": "our DFT code", "energy_above_hull_meV_per_atom": 18, "magnetic_order": "none"}, "notes_on_the_results": {"notes": ["Within 1.5 eV of the Fermi level the density of states, per eV and atom and averaged over about 0.1 eV, is highest (0.73) at −0.25 eV. It stays above half of that from −1.23 to +1.43 eV. Within 1.5 eV of the Fermi level it is lowest (0.31) at the lower end of that range.", "The rest of the states lies in shells that aren't named, such as most elements' outer s, or in no orbital, as between the atoms. At the Fermi level it is so large that the named shells are a poor description. Most metals' empty p shells aren't projected on, so their neighbours' counts and shares take in part of that weight."]}, "run_times": {"this_property": ["Our DFT code, r²SCAN single point with density of states, 2 runs (6 atoms, 9×9×9 k-mesh, 17×17×17 k-mesh for the density of states): 14 to 20 s each on 16 vCPUs (AMD EPYC).", "Of these, the runs added for the analysis of the shells (methods run: r²SCAN) used 5.3 vCPU-minutes.", "Of these, the runs added for the analysis of the Fermi level (methods run: r²SCAN) used 3.7 vCPU-minutes.", "A calculation may also rest on runs that weren't added for it."]}}